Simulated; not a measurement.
{"formula": "K2AgSb", "space_group": "Cmcm", "property": "Mössbauer parameters", "of": {"nucleus": "121Sb"}, "method": {"name": "r²SCAN+rVV10", "program": "our DFT code", "known_error": "In our tests its isomer shifts missed 16 measured ones by 0.5 mm/s on average, and its quadrupole couplings missed 83 measured ones of various elements, three of them Sb's, by 10% in the median."}, "notes": ["The parameters are for atoms at rest. Velocities are for the γ ray of 37.13 keV. The coupling is eQVzz, for the ground level's tabulated quadrupole moment Q of −543 mb (Stone, IAEA, INDC(NDS)-0833, 2021).", "The isomer shift is against InSb, from the density at the nucleus by a straight line that is fitted to the measured shifts of 16 sites. In our tests that line put InSb itself at +0.47 mm/s, and not at zero. How well it ranks similar crystals hasn't been tested.", "Spin–orbit coupling is left out, which can move the gradients at and beside Sb. In our tests it moved some heavy elements' by next to nothing, and Bi's in Bi₂Se₃ by over half.", "The remaining notes are on the crystal's structure and ground state.", "The gap in r²SCAN+rVV10 is typically 20 to 30% too narrow, by our tests."], "values": {"sites": {"Sb": {"isomer_shift_mm_per_s": 1.12, "quadrupole_coupling_mm_per_s": 4.06, "Vzz_1e21_V_per_m2": -9.27, "asymmetry": 0.77, "Vzz_axis": "along a"}}}, "structure": {"cell": {"a": 10.384, "b": 8.283, "c": 6.199}, "sites": [["K", "8g", 0.1719, 0.3526, 0.25], ["Ag", "4a", 0, 0, 0], ["Sb", "4c", 0, 0.7338, 0.25]], "relaxed_in": "r²SCAN+rVV10", "starting_structure": "a measured one from the Crystallography Open Database"}, "ground_state": {"method": "r²SCAN+rVV10", "program": "our DFT code", "energy_above_hull_meV_per_atom": 0, "magnetic_order": "none"}, "repeats": [{"of": "a Mössbauer calculation", "report": ["Mössbauer parameters of ¹²¹Sb, by VASP in r²SCAN+rVV10, for the crystal at rest and without moments. Every atom is held where it was in our DFT code's calculation of the quadrupole splitting.", "Sb: quadrupole coupling eQVzz +3.92 mm/s, from Vzz = −8.94 along a and η = 0.76.", "Vzz is in 10²¹ V/m², and the coupling is for Q = −543 mb.", "Spin–orbit coupling is left out, which can move the gradients at and beside Sb.", "By ABINIT in r²SCAN, with every atom held where it was in our DFT code's calculation, the isomer shift of ¹²¹Sb is +1.34 mm/s at Sb. ABINIT freezes the core electrons, so it has a straight-line calibration of its own, which misses 16 measured sites by 0.62 mm/s on average.", "ABINIT's shift is for our DFT code's structure, and comes from a line of its own, fitted to nearly the same measured crystals. It leaves out the dispersion correction. The number of sites follows from the structure, which the repeat holds, so it isn't checked."]}], "notes_on_the_results": {"notes": ["By Löwdin's projections, Sb's valence shell holds 1.73 s and 4.55 p electrons, of which the p orbital along the axis of Vzz holds 1.63 electrons, and the two across it 1.46 each on average. These counts move charge from anions to cations, so they compare only between sites with like neighbours, and to about 0.03 electron. In our tests an imbalance of under 0.2 electron followed the gradient poorly. In a few test crystals an s electron was worth about −19 mm/s of shift, and a p electron +1.", "The remaining notes are on the crystal's structure and ground state.", "The crystal's relaxation began in space group C222_1 with 8 atoms in the primitive cell, and ended within 0.03 Å of the higher symmetry of space group Cmcm."]}, "run_times": {"this_property": ["Our DFT code, r²SCAN+rVV10 single point with electric field gradients (8 atoms, 144 k-points): 15 s on 4 vCPUs (AMD EPYC).", "Our DFT code, r²SCAN+rVV10 single point (8 atoms, 144 k-points): 21 s on 4 vCPUs (AMD EPYC).", "Together these used 2.4 vCPU-minutes."]}}